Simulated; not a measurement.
{"formula": "Mg2Ni3Rh", "space_group": "R-3m", "property": "plasma frequency and Fermi velocity", "method": {"name": "r²SCAN", "program": "The DFT code and BoltzTraP2 26.3.1", "known_error": "In our tests on 28 metals, its plasma frequencies missed the measured ones by 13% in the median and were mostly too high, most of all in the magnets Fe and FeSn, at 1.7 and 2.6 times the measured."}, "notes": ["BoltzTraP2 interpolated the bands from 670 irreducible k-points. The sums over the Fermi surface are at 300 K, without spin–orbit coupling. The plasma frequency is Drude's, unscreened. All electrons are taken to have one mean free path λ, which isn't calculated. Correlations that make electrons heavier are left out.", "These are the figures of the magnetic order that is given, and can change much with that order."], "caution": "The crystal's structure or ground state is in some doubt; see the notes after the results.", "structure": {"cell": {"a": 4.774, "c": 12.324}, "sites": [["Mg", "6c", 0, 0, 0.3762], ["Ni", "9d", 0.5, 0, 0.5], ["Rh", "3a", 0, 0, 0]], "relaxed_in": "r²SCAN", "starting_structure": "a calculated one from the Alexandria database"}, "values": {"plasma_frequency_eV": 4.32, "rms_fermi_velocity_1e5_m_per_s": 3.45, "resistivity_times_mean_free_path_1e-16_ohm_m2": 9.95, "lowest_plasma_frequency_eV": 4.12, "highest_plasma_frequency_eV": 4.7, "resistivity_times_mean_free_path_along_best_axis_1e-16_ohm_m2": 8.79, "resistivity_times_mean_free_path_along_worst_axis_1e-16_ohm_m2": 10.6, "spin_polarisation_of_current_percent": 7}, "ground_state": {"method": "r²SCAN", "program": "dft", "energy_above_hull_meV_per_atom": 29, "magnetic_order": "ferromagnetic", "kind_of_order_is_decided_in_this_method": false}, "notes_on_the_results": {"notes": ["The plasma frequency is 4.12 eV in the ab plane and 4.70 along c, with a root mean square of 4.32.", "The resistivity times λ is 10.6 × 10⁻¹⁶ Ω m² in the ab plane and 8.79 along c, with a harmonic mean of 9.95.", "The mean plasma frequency is 3.16 eV for the majority spin and 2.95 eV for the minority spin, which add in squares. In these sums the two spins have 0.43 and 0.38 states per eV and atom, with root-mean-square velocities of 3.46 and 3.44 × 10⁵ m/s. With one relaxation time, the current's spin polarisation is 7%, in favour of the majority spin.", "The remaining notes are on the crystal's structure and ground state.", "The crystal lies 29 meV per atom above another structure of this formula, one built by analogy with a form of Mg₂Ni₃Al, in space group P6_3/mmc.", "The magnetic order is undecided, since the lowest states are too close to rank with confidence. DFT often gives a metal weak moments that the real one lacks, so this one's may not be real."]}, "run_times": {"this_property": ["r²SCAN single point with band energies, 5 runs (6 atoms, 11×11×11 k-mesh, spin-polarised): from 14 s (bands at 111 k-points) to 20 s (bands at 320 k-points) on 16 vCPUs (AMD EPYC), summing to 89 s.", "BoltzTraP2, band interpolation and Boltzmann transport, 3 runs (6 atoms, 12 bands): from 11 s (111 irreducible k-points) to 12 s (670 irreducible k-points) on 4 vCPUs (Intel Xeon), summing to 34 s.", "Together these used 26 vCPU-minutes."]}}